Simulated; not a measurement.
{"formula": "Si2Te", "space_group": "Cmcm", "property": "Seebeck coefficient against doping and temperature", "of": {"carriers": "holes"}, "method": {"name": "Boltzmann equation at a constant relaxation time, on r²SCAN's bands with spin–orbit coupling and without rVV10", "program": "The DFT code and BoltzTraP2 26.3.1", "known_error": "In our tests on six undoped semimetals at 300 K, it had the wrong sign in four, and missed the measured coefficients by 9 to 177 μV/K. In later tests with the DFT code on ScAs and WSi₂, whose bands overlap by over 1 eV, it had the right signs, and missed their small coefficients by up to 7 μV/K. Our only test on a doped crystal whose bands overlap by over 0.1 eV in r²SCAN was Cu₃SbSe₄, which is really a semiconductor, and there it missed measured coefficients by up to 340 μV/K. Our checks add no k-points between the lines that a note describes, so a value can occasionally be off by several times what they show, above all where many bands cross near an edge, as in a supercell."}, "notes": ["Each mass is that of one parabolic band with as many holes and the same conductivity or Seebeck coefficient. Those are of the holes alone, and count the undoped crystal's own among them.", "The values without an axis are for grains of all orientations side by side.", "While one sign of carrier conducts, the coefficient depends on how the relaxation time changes with energy, and not on its length. The second set of values has scattering in proportion to the density of states, which in doped crystals missed measurements by more, nearly always falling short, and sometimes had the wrong sign. Among undoped semimetals it had the measured sign in CoSi, NbP, NbAs, TaAs and ScAs, but on r²SCAN's bands not in Fe₂VAl.", "Doping only moves the Fermi level in the static crystal's bands, which is crude at 10²¹ per cm³. Phonon drag and polarons are left out, and whether the crystal can be so doped or so heated isn't calculated."], "caution": "Some of these results are doubtful; see the notes after them.", "values": {"net_doping_per_cm3": [1e+18, 1e+19, 1e+20, 1e+21], "seebeck_coefficient_microvolt_per_K": {"300 K": [12, 14, 25, 27], "600 K": [-9, -6, 18, 49], "900 K": [-23, -21, 3, 66]}, "seebeck_coefficient_with_scattering_by_density_of_states_microvolt_per_K": {"300 K": [0, 1, 12, -4], "600 K": [16, 17, 24, 2], "900 K": [20, 21, 25, 13]}, "seebeck_coefficient_by_axis_microvolt_per_K": {"a": {"300 K": [9, 12, 27, 33], "600 K": [-9, -6, 18, 58], "900 K": [-12, -10, 12, 76]}, "b": {"300 K": [52, 53, 53, 10], "600 K": [79, 80, 83, 20], "900 K": [75, 76, 82, 34]}, "c": {"300 K": [-17, -17, -21, 24], "600 K": [-96, -94, -76, 36], "900 K": [-160, -159, -145, 27]}}, "conductivity_over_relaxation_time_1e18_per_ohm_m_s": {"300 K": [15, 15, 17, 50], "600 K": [19, 19, 19, 49], "900 K": [24, 24, 24, 48]}, "conductivity_over_relaxation_time_by_axis_1e18_per_ohm_m_s": {"a": {"300 K": [30, 31, 35, 110], "600 K": [39, 39, 40, 110], "900 K": [50, 50, 50, 110]}, "b": {"300 K": [6.8, 7.0, 9.1, 33], "600 K": [8.3, 8.4, 10, 31], "900 K": [11, 11, 12, 29]}, "c": {"300 K": [7.1, 7.1, 6.5, 6.6], "600 K": [8.5, 8.3, 7.2, 6.6], "900 K": [12, 11, 9.8, 6.9]}}, "undoped_seebeck_coefficient_microvolt_per_K": {"300 K": 11, "600 K": -9, "900 K": -23}, "undoped_seebeck_coefficient_with_scattering_by_density_of_states_microvolt_per_K": {"300 K": 0, "600 K": 16, "900 K": 20}, "undoped_seebeck_coefficient_by_axis_microvolt_per_K": {"a": {"300 K": 9, "600 K": -9, "900 K": -13}, "b": {"300 K": 52, "600 K": 79, "900 K": 75}, "c": {"300 K": -17, "600 K": -96, "900 K": -160}}, "undoped_conductivity_over_relaxation_time_1e18_per_ohm_m_s": {"300 K": 15, "600 K": 19, "900 K": 24}, "undoped_conductivity_over_relaxation_time_by_axis_1e18_per_ohm_m_s": {"a": {"300 K": 30, "600 K": 39, "900 K": 50}, "b": {"300 K": 6.8, "600 K": 8.3, "900 K": 11}, "c": {"300 K": 7.1, "600 K": 8.5, "900 K": 12}}, "undoped_carriers_of_each_sign_per_cm3": {"300 K": 8.3e+19, "600 K": 1.2e+20, "900 K": 1.8e+20}, "fermi_level_below_the_valence_band_top_eV": {"300 K": [0.1, 0.1, 0.14, 0.42], "600 K": [0.1, 0.1, 0.14, 0.41], "900 K": [0.11, 0.11, 0.14, 0.4]}, "conductivity_mass_in_electron_masses": {"300 K": [0.32, 0.32, 0.34, 0.57], "600 K": [0.37, 0.37, 0.39, 0.58], "900 K": [0.43, 0.43, 0.45, 0.6]}, "seebeck_mass_in_electron_masses": {"300 K": [0.71, 0.71, 0.68, 0.92], "600 K": [0.67, 0.67, 0.67, 0.84], "900 K": [0.69, 0.69, 0.7, 0.82]}, "highest_power_factor_over_relaxation_time_1e10_W_per_m_K2_s": {"300 K": 3.8, "600 K": 12, "900 K": 21}, "doping_at_that_power_factor_per_cm3": {"300 K": 1e+21, "600 K": 1e+21, "900 K": 1e+21}, "seebeck_coefficient_at_that_power_factor_microvolt_per_K": {"300 K": 27, "600 K": 49, "900 K": 66}, "overlap_of_these_bands_eV": 0.23}, "structure": {"cell": {"a": 3.975, "b": 20.417, "c": 3.83}, "sites": [["Si", "4c", 0, 0.0336, 0.25], ["Si", "4c", 0, 0.5973, 0.25], ["Te", "4c", 0, 0.322, 0.25]], "relaxed_in": "r²SCAN+rVV10", "starting_structure": "a calculated one from the Alexandria database"}, "ground_state": {"method": "r²SCAN+rVV10", "program": "dft", "energy_above_hull_meV_per_atom": null, "magnetic_order": "none"}, "notes_on_the_results": {"notes": ["The undoped crystal's own electrons and holes change the coefficient by 10 μV/K or more up to 10²⁰ per cm³ at 300 K, up to 10²⁰ at 600 K and up to 10²⁰ at 900 K, and the second set's often at heavier doping and lower temperature too. Those values, of which some even have their sign reversed, hang on the overlap, and on giving electrons and holes the same relaxation time. r²SCAN can close a real gap. HSE06 gives these bands a gap of 0.05 eV.", "The bands have an overlap of 0.23 eV, against an overlap of 0.26 eV without spin–orbit coupling. A narrow gap or an overlap can change much with the method, and these results with it.", "Within 0.3 eV of their top, the valence bands have maxima at a point near k = (0, 1, 0.14) (2 valleys). Here k is in the reciprocal axes of the conventional cell. Valleys with a barrier of under 15 meV between them count as one. Where two bands cross, the interpolation can make the crossing look like a valley.", "The sums count the calculated bands' states within 1.2 eV of the band edges, with BoltzTraP2's limit on the Fermi function's argument (fd._FD_XMAX) set to 60. For the second set, our script finds the mean squared velocity at each energy in bins of 0.005 meV, on up to eight randomly shifted k-meshes.", "BoltzTraP2 interpolated the bands from 2,049 k-points that symmetry leaves distinct, and misses further points near the edges by about 1 meV. The crystal's lattice planes lie up to 10.2 Å apart, so each k-point near a band edge was put on a line of 16 across the zone, at right angles to those planes. As a check, the sums were repeated with lines of half as many, and with a Fourier series that is smoother from one line to the next, and on a coarser mesh of the interpolated bands, each time with other random shifts. That changes the given tables of Seebeck coefficients and conductivities by 1% or less, with a coefficient's size taken as at least 86 μV/K and at most 500.", "If the real crystal has a gap, even HSE06 may leave it too narrow or closed, since the structure was relaxed without one, which can move the bonds that set it.", "The undoped values hang on the overlap, and the coefficient above all on the assumption that electrons and holes have the same relaxation time. At 600 and 900 K the two sets disagree even in its sign, so the bands alone don't settle it.", "The highest power factor is sought among the dopings of 10¹⁷ to 10²¹ per cm³ that give the coefficient the carriers' own sign, and leave the Fermi level within 0.5 eV of the overlap. At 300 and 900 K it is still rising at one of those limits. At 300, 600 and 900 K its coefficient is under 100 μV/K in size, so the carriers' own conduction of heat would leave a poor thermoelectric."]}, "run_times": {"this_property": ["r²SCAN single point (6 atoms, 60 k-points): 5 s on 4 vCPUs (AMD EPYC).", "r²SCAN single point (6 atoms, 640 k-points): 8 s on 4 vCPUs (AMD EPYC 9R45).", "r²SCAN single point with band energies, 2 runs (6 atoms, 280 k-points): 7 s (bands at 270 k-points) and 9 s (bands at 798 k-points) on 16 vCPUs (AMD EPYC).", "r²SCAN single point with band energies, 2 runs (6 atoms, 280 k-points): 9 s (bands at 20 k-points) and 10 s (bands at 25 k-points) on 4 vCPUs (AMD EPYC).", "r²SCAN+SOC single point with band energies, 4 runs (6 atoms, 324 k-points): from 13 s (bands at 60 k-points) to 31 s (bands at 250 k-points) on 16 vCPUs (AMD EPYC), summing to 89 s.", "r²SCAN+SOC single point with band energies, 6 runs (6 atoms, 324 k-points, bands at 223 k-points): 80 s to 1.9 min each on 4 vCPUs (Intel Xeon), summing to 9.5 min.", "BoltzTraP2, band interpolation and Boltzmann transport, 4 runs (6 atoms, 5 bands): from 63 s to 1.8 min (both of those: 2,049 irreducible k-points) on 4 vCPUs (AMD EPYC), summing to 5.7 min.", "BoltzTraP2, band interpolation and search for valleys (6 atoms, 5 bands, 717 irreducible k-points): 17 s on 4 vCPUs (Intel Xeon).", "Together these used 92 vCPU-minutes."]}}